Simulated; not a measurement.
{"title": "NH₃ forming from NH₂ and a neighbouring NH, on bare GaN(10-10) (after 3 HF)", "sort": "an anion's removal by a neighbour's proton", "process": "chemical etching, by neutral molecules or atoms in a vacuum, with no ions, light or solvent", "equation": "*NH₂ + *NH → *N + NH₃(g)", "notation": "A star marks an atom that is bound to the rest of the solid, a dot a dangling bond, and (g) one molecule or atom in the gas.", "surface": "bare GaN(10-10). The surface had already been through *Ga + *N + HF(g) → *Ga–F + *N–H. Then came *Ga + *NH + HF(g) → *Ga–F + *NH–H. Then came *Ga + *N + HF(g) → *Ga–F + *N–H. Each earlier step gave the lowest such product that a search found, whatever its barrier. Their halogens were then tried in other places nearby, which gave no form over 0.1 eV lower.", "series": [{"series": "An anion takes a neighbour's proton and leaves (the earlier steps: 3 × HF)", "what_changes": "the surface and its site", "here": "bare GaN(10-10); NH₂"}], "method": {"slab": "The slab was cut from the bulk crystal, with 4 bilayers and a bare, relaxed back. The lowest 2 are held. For this record DFT relaxed all but the 48 held atoms of the slab's 102 (Ga₄₈N₄₈H₃F₃), in a periodic cell of 10.85 by 10.35 Å at 118° (0.99 nm²) that is 22.5 Å high. The cell's sides and the held atoms' places were set beforehand, with our DFT code, another plane-wave PAW code.", "dft": "Plane-wave PAW DFT in VASP 6.6.1, with a cutoff of 500 eV, the Γ point alone, Gaussian smearing of 0.01 eV and a dipole correction. Each gas is one molecule in a box, at the same cutoff. The PAW datasets are VASP's F_GW_new, Ga_d, H_GW and N_GW_new, whose projectors are applied in real space on slabs. Structures were converged on r²SCAN+rVV10's own forces, to 0.03 eV/Å unless a doubt says otherwise, by our optimiser, in which a learned potential only chooses the next point. Each energy is then a single point from a fresh start, with its total moment held at a whole number. Where a closed shell on a slab had orbitals that polarise easily, or a narrow gap, a start with opposed moments was tried too, and a triplet if that won, if the gap was narrow or, in r²SCAN+rVV10, if one atom had filled and empty levels close together. A molecule with a small gap was tried at other total moments. Other methods began from r²SCAN+rVV10's moments, and on a slab kept an open shell's total. The lowest state is given, and that search can miss a lower one. The values in HSE06-D3(BJ), rev-vdW-DF2 and RPBE are such single points on r²SCAN+rVV10's structures, and not those methods' own minima or saddles. RPBE has no dispersion term, so can put a state that dispersion binds, as it does a large adsorbed molecule, far too high. Short launches in RPBE start each run, seed its spins, and print the charges of r²SCAN+rVV10's orbitals, which they then hold still. Their energies and forces, of which VASP can warn, aren't used. HSE06's exact exchange is on VASP's coarser grid (PRECFOCK = Fast), which by an estimate puts about 1% of such cases off by 0.02 to 0.05 eV, or over 10% of a small value.", "search": "Paths were searched with the potential PET-MAD (PET-MAD-S 1.6, learned from r²SCAN without spin), with D3(BJ) added. From 1 choice of reacting atoms it relaxed 95 poses with the bonds half made, tried to climb from 1 of them to saddles, and drove the bonds from 10 other starts, and found 11 paths, repeats included. 2 of the lowest paths were then tried in DFT. The record gives the lowest, preferring those without side reactions. Each saddle has a negative curvature in DFT, and was followed down on both sides. A lower path, or another reaction altogether, may exist. Beside those counts, a second search from 21 new starts, with another learned potential, offered DFT one further path. The path that is given came from it. The lowest product was also sought by a second search, from new starts.", "zero_point_terms": "They are harmonic, from the vibrations of 14 atoms at and around the reacting bonds, with all the others held. DFT's are from central differences of 0.03 Å, which soften the turning of an X–H, so that a free H₂'s or HF's reads up to about 200i cm⁻¹. "}, "known_errors": ["This sort of step hasn't been checked against measurements. Where 17 saddles from the same search were set against experiments, mostly for small molecules on silicon and metals, r²SCAN+rVV10's energy from the gas was off by 0.38 eV on average (70% of their mean size), and too low in 16. These checks, and any counts of repeated searches, are from calculations in our DFT code, another code. The quickest 26 of 28 steps that were searched afresh in both codes had the same sort of outcome, though in one a search found only a part of the path. Their r²SCAN+rVV10 barriers and other energies differed by a mean 0.018 eV (under 2%), and by at most 0.05 eV but for two reaction energies (0.13 and 0.28 eV), whose searches probably found different products. The other 2 weren't compared.", "In a random 44 steps with a whole barrier, a harder search from another seed moved that by a mean 0.04 eV (3%), and lowered no highest saddle by over 0.05 eV, but in two it found only a barrier 0.3 or 0.5 eV (5 or 48%) higher. Of eight with a partial or stray path, it lowered one by 1.05 eV (75% of those barriers' mean). Of 11 with no barrier, it gave a saddle in one. ", "Energies are electronic ones, extrapolated to no smearing, with no zero-point, thermal or entropy terms and no spin–orbit coupling. They hold for this slab and coverage, and the slab's size wasn't varied for this case.", "A surface that earlier steps prepared may not be in its lowest form. "], "reacting_bonds": {"mechanism_searched": "A proton moves from NH to NH₂, which leaves as NH₃.", "site_and_mechanism": "directly", "bonds_to_form": ["N91–H102"], "bonds_to_break": ["N93–H102"], "bonds_free_to_break_or_stay": ["N91–Ga74", "N91–Ga76"]}, "outcome": "One saddle was found on the path. The step's largest rise is from the surface before the step to the products apart.", "values": [{"quantity": "barrier", "definition": "The energy of the saddle less that of the surface before the step.", "eV": {"r²SCAN+rVV10": 3.15, "HSE06-D3(BJ)": 3.28, "rev-vdW-DF2": 2.93, "RPBE": 2.86}, "agreement": "The slab's 3 methods with dispersion span 0.35 eV, or 11% of r²SCAN+rVV10's value.", "zero_point_term_to_add_eV": {"r²SCAN+rVV10": -0.18}}, {"quantity": "reverse barrier", "definition": "The energy of the saddle less that of the path's end.", "eV": {"r²SCAN+rVV10": 0.66, "HSE06-D3(BJ)": 0.7, "rev-vdW-DF2": 0.62, "RPBE": 0.69}, "agreement": "The slab's 3 methods with dispersion span 0.08 eV, or 12% of r²SCAN+rVV10's value.", "zero_point_term_to_add_eV": {"r²SCAN+rVV10": -0.15}}, {"quantity": "largest rise", "definition": "Each method's own largest rise from one state to a later one, between the reactants and the products, among the states that it calculated. In r²SCAN+rVV10 it's from the surface before the step to the products apart. In r²SCAN+rVV10 its surface after the step lies 1.87 eV above the lowest product found, so a better way to the gas may need up to that much less.", "eV": {"r²SCAN+rVV10": 4.48, "HSE06-D3(BJ)": 4.51, "rev-vdW-DF2": 4.04, "RPBE": 3.09}, "agreement": "The slab's 3 methods with dispersion span 0.47 eV, or 10% of r²SCAN+rVV10's value.", "zero_point_term_to_add_eV": {"r²SCAN+rVV10": -0.17}}, {"quantity": "reaction energy", "definition": "The energy of the products apart less that of the surface before the step. It's negative where the step releases energy. The surface after was relaxed from this path's end, and may not be in its lowest form.", "eV": {"r²SCAN+rVV10": 4.48, "HSE06-D3(BJ)": 4.51, "rev-vdW-DF2": 4.04, "RPBE": 3.09}, "agreement": "The slab's 3 methods with dispersion agree on the sign, and span 0.47 eV, or 10% of r²SCAN+rVV10's value. RPBE, without dispersion, has the same sign as r²SCAN+rVV10.", "zero_point_term_to_add_eV": {"r²SCAN+rVV10": -0.17}}, {"quantity": "reaction energy to the lowest product found", "definition": "The same equation's energy, to the lowest product of a separate search over sites and conformers, which a learned potential proposed and DFT relaxed. No path to that product was calculated. This case's series take this value. Its route or site: directly. In it Ga74 is bonded to N96, F99, N80 and N67; Ga76 is bonded to N93, F99, N82 and N69; N93 is bonded to Ga87, Ga76 and Ga78. The lowest product also has Ga74–F99, Ga76–F99, Ga85–F101 and Ga86–F97 formed, and Ga85–F97, Ga86–F99 and Ga87–F101 parted, which its energy includes.", "eV": {"r²SCAN+rVV10": 2.62, "HSE06-D3(BJ)": 2.69, "rev-vdW-DF2": 2.39, "RPBE": 1.73}, "agreement": "The slab's 3 methods with dispersion agree on the sign, and span 0.30 eV, or 11% of r²SCAN+rVV10's value. RPBE, without dispersion, has the same sign as r²SCAN+rVV10."}, {"quantity": "reaction energy before anything leaves", "definition": "The energy of the path's end less that of the surface before the step.", "eV": {"r²SCAN+rVV10": 2.49, "HSE06-D3(BJ)": 2.58, "rev-vdW-DF2": 2.31, "RPBE": 2.17}, "agreement": "The slab's 3 methods with dispersion agree on the sign, and span 0.27 eV, or 11% of r²SCAN+rVV10's value. RPBE, without dispersion, has the same sign as r²SCAN+rVV10.", "zero_point_term_to_add_eV": {"r²SCAN+rVV10": -0.04}}, {"quantity": "desorption energy of what leaves", "definition": "The energy of the products apart less that of the path's end. It includes the surface's relaxation afterwards, and no barrier to it was searched for. In r²SCAN+rVV10 its surface after the step lies 1.87 eV above the lowest product found, so a better way to the gas may need up to that much less.", "eV": {"r²SCAN+rVV10": 2.0, "HSE06-D3(BJ)": 1.93, "rev-vdW-DF2": 1.73, "RPBE": 0.92}, "agreement": "The slab's 3 methods with dispersion agree on the sign, and span 0.27 eV, or 14% of r²SCAN+rVV10's value. RPBE, without dispersion, has the same sign as r²SCAN+rVV10.", "zero_point_term_to_add_eV": {"r²SCAN+rVV10": -0.13}}], "rate_constants": {"about": "log₁₀ of rates in s⁻¹ over one saddle at one site, by harmonic transition-state theory. Each takes its method's energies, and r²SCAN+rVV10's quantum vibrations of the atoms that the zero-point terms cover, with those under 50 cm⁻¹ raised to that. The spread is that of the methods with dispersion. It isn't the whole error, since tunnelling, other paths, anharmonic motion and the other atoms' entropy are left out. None is given where a barrier is too low for the theory, or from a molecule that the method binds by under 3kT. They haven't been checked against measurements, and aren't rates of growth or etching.", "tables": [{"of": "From the surface before the step over the saddle. The products lie above this saddle, so the whole step can be far slower.", "rates": [{"celsius": 25, "log10_per_second": {"r²SCAN+rVV10": -37.0, "HSE06-D3(BJ)": -39.2, "rev-vdW-DF2": -33.3, "RPBE": -32.1}, "spread_in_decades": 5.9}, {"celsius": 250, "log10_per_second": {"r²SCAN+rVV10": -15.1, "HSE06-D3(BJ)": -16.4, "rev-vdW-DF2": -13.0, "RPBE": -12.3}, "spread_in_decades": 3.4}, {"celsius": 600, "log10_per_second": {"r²SCAN+rVV10": -3.4, "HSE06-D3(BJ)": -4.2, "rev-vdW-DF2": -2.2, "RPBE": -1.7}, "spread_in_decades": 2.0}]}, {"of": "Backwards from the path's end over the saddle.", "rates": [{"celsius": 25, "log10_per_second": {"r²SCAN+rVV10": 3.8, "HSE06-D3(BJ)": 3.2, "rev-vdW-DF2": 4.5, "RPBE": 3.4}, "spread_in_decades": 1.3}, {"celsius": 250, "log10_per_second": {"r²SCAN+rVV10": 7.6, "HSE06-D3(BJ)": 7.3, "rev-vdW-DF2": 8.0, "RPBE": 7.4}, "spread_in_decades": 0.7}, {"celsius": 600, "log10_per_second": {"r²SCAN+rVV10": 9.7, "HSE06-D3(BJ)": 9.5, "rev-vdW-DF2": 9.9, "RPBE": 9.6}, "spread_in_decades": 0.4}]}]}, "states": {"about": "All of these are r²SCAN+rVV10's, unless a key names another method. An atom's number is its place in the cell, and a bonded neighbour is any atom within about 1.3 times the sum of the covalent radii, which at a saddle can be a mere contact. Energies count from the surface before the step, with any arriving gas far away. An imaginary wavenumber is from DFT's curvature along a direction that the optimiser's model gave, so its size is roughly a lower limit. Stiff vibrations are the harmonic ones above 1300 cm⁻¹, of the atoms around the reacting bonds alone. A slab's gap and edges are those of the whole thin slab at its k-points, surface states and underside included, so they aren't the material's own. Where a molecule has no bound empty level, its LUMO is a state of its box. The dipole is the whole cell's, and is positive where its positive end is on top. Bader's charges are from VASP's smooth valence density, in basins that critic2 found, and in tests lay up to 0.23 e from those of our DFT code (about 6% of Si's, and 10% of H's). ", "in_order": [{"state": "the surface before the step", "is": "a minimum", "energy_eV": 0.0, "lengths_Å": {"N91–H102": 3.26, "N93–H102": 1.02, "N91–Ga74": 1.96, "N91–Ga76": 1.94}, "stiff_vibrations_per_cm": [1620, 3222, 3324, 3421], "bonded_neighbours_Å": {"Ga74": "N96 1.87, N91 1.96, N80 1.96, N67 1.99", "Ga76": "N93 1.92, N91 1.94, N82 1.95, N69 1.95", "N91": "H98 1.03, H100 1.03, Ga76 1.94, Ga74 1.96", "N93": "H102 1.02, Ga76 1.92, Ga78 1.94, Ga87 1.97", "H102": "N93 1.02"}, "bader_charges_e": {"Ga74": 1.64, "Ga76": 1.66, "N91": -1.47, "N93": -1.52, "H102": 0.45}, "gap_eV": {"r²SCAN+rVV10": 2.07, "HSE06-D3(BJ)": 2.98}, "band_edges_from_the_vacuum_eV": {"r²SCAN+rVV10": {"highest_filled": -7.12, "lowest_empty": -5.05}, "HSE06-D3(BJ)": {"highest_filled": -7.66, "lowest_empty": -4.68}}, "dipole_e_Å": -0.68}, {"state": "the path's start", "is": "a minimum", "energy_eV": 0.0, "lengths_Å": {"N91–H102": 3.26, "N93–H102": 1.02, "N91–Ga74": 1.96, "N91–Ga76": 1.94}}, {"state": "the saddle", "is": "a saddle", "energy_eV": 3.15, "lengths_Å": {"N91–H102": 1.33, "N93–H102": 1.45, "N91–Ga74": 2.58, "N91–Ga76": 2.02}, "angles_deg": {"N93–H102–N91": 141, "Ga74–N91–H102": 155, "Ga76–N91–H102": 65}, "imaginary_wavenumber_per_cm": 1598, "stiff_vibrations_per_cm": [1437, 1576, 1637, 3209, 3282], "bonded_neighbours_Å": {"Ga74": "N96 1.86, N80 1.92, N67 1.96", "Ga76": "H102 1.89, N93 1.89, N69 1.90, N82 1.93, N91 2.02", "N91": "H98 1.03, H100 1.03, H102 1.33, Ga76 2.02", "N93": "Ga76 1.89, Ga87 1.92, Ga78 1.92", "H102": "N91 1.33, Ga76 1.89"}, "bader_charges_e": {"Ga74": 1.55, "Ga76": 1.62, "N91": -1.47, "N93": -1.56, "H102": 0.46}, "gap_eV": {"r²SCAN+rVV10": 2.0, "HSE06-D3(BJ)": 2.91}, "dipole_e_Å": -0.79}, {"state": "the path's end", "is": "a minimum", "energy_eV": 2.49, "lengths_Å": {"N91–H102": 1.03, "N93–H102": 2.37, "N91–Ga74": 2.9, "N91–Ga76": 2.1}, "stiff_vibrations_per_cm": [1390, 1602, 1662, 3131, 3311, 3345], "bonded_neighbours_Å": {"Ga74": "N96 1.83, N80 1.89, N67 1.91", "Ga76": "N93 1.84, N82 1.95, N69 1.96, N91 2.10", "N91": "H98 1.03, H102 1.03, H100 1.04, Ga76 2.10", "N93": "Ga76 1.84, Ga78 1.86, Ga87 1.88", "H102": "N91 1.03"}, "bader_charges_e": {"Ga74": 1.52, "Ga76": 1.61, "N91": -1.43, "N93": -1.58, "H102": 0.49}, "gap_eV": {"r²SCAN+rVV10": 1.75, "HSE06-D3(BJ)": 2.65}, "dipole_e_Å": -0.71}, {"state": "the surface after the step", "is": "a minimum", "bonded_neighbours_Å": {"Ga74": "N96 1.83, N80 1.89, N67 1.92", "Ga76": "N93 1.80, N82 1.90, N69 1.92", "N93": "Ga76 1.80, Ga87 1.89, Ga78 1.89"}, "bader_charges_e": {"Ga74": 1.51, "Ga76": 1.5, "N93": -1.52}, "gap_eV": {"r²SCAN+rVV10": 1.75, "HSE06-D3(BJ)": 2.67}, "band_edges_from_the_vacuum_eV": {"r²SCAN+rVV10": {"highest_filled": -7.65, "lowest_empty": -5.9}, "HSE06-D3(BJ)": {"highest_filled": -8.2, "lowest_empty": -5.54}}, "dipole_e_Å": -1.06}, {"state": "the leaving gas", "is": "a molecule of NH₃", "lengths_Å": {"N91–H102": 1.01}, "stiff_vibrations_per_cm": [1662, 1662, 3443, 3565, 3565], "bonded_neighbours_Å": {"N91": "H102 1.01, H98 1.01, H100 1.01", "H102": "N91 1.01"}, "bader_charges_e": {"N91": -1.2, "H102": 0.39}, "homo_lumo_gap_eV": {"r²SCAN+rVV10": 6.21, "HSE06-D3(BJ)": 6.76}}]}, "structures": {"about": "Positions in Å of the reacting groups and the atoms that hold them, with the vacuum along +z. The minima and saddles are r²SCAN+rVV10's. The slab is periodic in its plane, so two bonded atoms may be printed a cell apart.", "the path's start": "N67 -4.62 8.57 12.45; N69 -1.86 10.06 12.45; Ga74 -5.00 9.14 14.32; Ga76 -2.18 10.67 14.27; Ga78 0.68 12.13 14.29; N80 -5.87 10.89 14.26; N82 -3.14 12.36 14.24; Ga87 0.48 9.08 15.18; N91 -3.38 9.58 15.34; N93 -0.46 10.80 15.12; N96 -6.01 7.80 15.14; H98 -2.98 8.79 15.86; H100 -3.73 10.21 16.08; H102 -0.57 11.04 16.11", "the saddle": "N67 -4.60 8.58 12.46; N69 -1.87 10.04 12.36; Ga74 -5.02 9.15 14.30; Ga76 -2.15 10.73 14.10; Ga78 0.62 12.07 14.41; N80 -5.84 10.88 14.28; N82 -3.15 12.37 14.22; Ga87 0.42 9.13 15.20; N91 -2.96 9.79 15.70; N93 -0.58 10.77 15.16; N96 -5.97 7.82 15.17; H98 -2.87 8.86 16.14; H100 -3.56 10.38 16.30; H102 -1.74 10.29 15.89", "the path's end": "N67 -4.62 8.56 12.41; N69 -1.89 10.05 12.46; Ga74 -5.21 9.11 14.14; Ga76 -2.10 10.69 14.30; Ga78 0.65 12.09 14.35; N80 -5.86 10.88 14.25; N82 -3.15 12.34 14.27; Ga87 0.42 9.17 15.22; N91 -3.02 9.74 15.94; N93 -0.46 10.83 15.14; N96 -5.98 7.81 15.18; H98 -3.23 8.76 16.16; H100 -3.74 10.35 16.38; H102 -2.17 9.91 16.50"}, "run_times": ["search for the lowest product with the learned potential PET-MAD and D3(BJ), 4 runs (98 to 102 atoms): 144 to 310 s each on 16 vCPUs (AMD EPYC).", "r²SCAN+rVV10 relaxation in VASP, with the learned potential PET-MAD choosing the steps, 3 runs (96 to 98 atoms): 533 to 744 s each on 16 vCPUs (AMD EPYC).", "r²SCAN+rVV10 single point in VASP, after a rough start in RPBE, 18 runs (96 to 102 atoms): 260 to 1,676 s each on 32 vCPUs (AMD EPYC, Intel Xeon).", "r²SCAN+rVV10 relaxation of a molecule in VASP, with the learned potential PET-MAD choosing the steps, 3 runs (2 to 4 atoms): 79 to 112 s each on 8 vCPUs (AMD EPYC, Intel Xeon).", "r²SCAN+rVV10 single point of a molecule in VASP, after a rough start in RPBE, 3 runs (2 to 4 atoms): 89 to 98 s each on 8 vCPUs (AMD EPYC, Intel Xeon).", "r²SCAN+rVV10 relaxation in VASP, with the learned potential PET-MAD choosing the steps, 11 runs (98 to 102 atoms): 384 to 1,012 s each on 32 vCPUs (AMD EPYC, Intel Xeon).", "relaxations with the learned potential PET-MAD and D3(BJ), 3 runs (98 to 102 atoms): 252 to 462 s each on 8 vCPUs (AMD EPYC).", "search for the step's paths with the learned potential PET-MAD and D3(BJ) (102 atoms): 378 s on 16 vCPUs (AMD EPYC).", "starts for a second search with the learned potential PET-MAD and D3(BJ) (102 atoms): 310 s on 8 vCPUs (AMD EPYC).", "searches for saddles and their ends with a learned potential, and not DFT (102 atoms): 11 s on one shared H100.", "single points on a second search's paths with the learned potential PET-MAD and D3(BJ) (102 atoms): 59 s on 4 vCPUs (AMD EPYC).", "r²SCAN+rVV10 search for saddles and their ends in VASP, with the learned potential PET-MAD choosing the steps (102 atoms): 12,779 s on 32 vCPUs (Intel Xeon).", "first guesses at the step's saddles with the learned potential PET-MAD and D3(BJ) (102 atoms): 307 s on 16 vCPUs (AMD EPYC).", "relaxations with a learned potential, and not DFT (98 atoms): 6 s on one shared H100.", "checks of the proposed structures with the learned potential PET-MAD and D3(BJ) (102 atoms): 33 s on 8 vCPUs (AMD EPYC).", "rev-vdW-DF2 single point in VASP, after a rough start in RPBE, 5 runs (98 to 102 atoms): 176 to 347 s each on 16 vCPUs (AMD EPYC, Intel Xeon).", "RPBE single point in VASP, after a rough start in RPBE, 5 runs (98 to 102 atoms): 151 to 226 s each on 16 vCPUs (AMD EPYC, Intel Xeon).", "HSE06-D3(BJ) single point in VASP, after a rough start in RPBE, 5 runs (98 to 102 atoms): 539 to 731 s each on 32 vCPUs (AMD EPYC, Intel Xeon).", "rev-vdW-DF2 single point of a molecule in VASP, after a rough start in RPBE (4 atoms): 33 s on 8 vCPUs (AMD EPYC).", "RPBE single point of a molecule in VASP, after a rough start in RPBE (4 atoms): 18 s on 8 vCPUs (AMD EPYC).", "HSE06-D3(BJ) single point of a molecule in VASP, after a rough start in RPBE (4 atoms): 27 s on 8 vCPUs (AMD EPYC).", "r²SCAN+rVV10 force constants by finite differences in VASP, 4 runs (98 to 102 atoms): 5,201 to 9,976 s each on 32 vCPUs (AMD EPYC, Intel Xeon).", "r²SCAN+rVV10 force constants by finite differences in VASP (4 atoms): 451 s on 8 vCPUs (AMD EPYC)."]}